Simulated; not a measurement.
{"formula": "VCoIr2", "space_group": "P4/mmm", "property": "electric field gradients and quadrupole couplings", "method": {"name": "r²SCAN", "program": "dft", "known_error": "These runs use the DFT code's usual PAW data, as the ground state did."}, "notes": ["The gradients are for atoms at rest. Vzz is the tensor's principal value of largest size. A coupling is the size of eQVzz/h, for the isotope's tabulated quadrupole moment Q (Stone, IAEA, INDC(NDS)-0833, 2021).", "Spin–orbit coupling is left out, which can move the gradients at and beside Ir. In our tests it moved some heavy elements' by next to nothing, and Bi's in Bi₂Se₃ by over half.", "The gradients are those of the magnetic state, whose order, uneven filling of the orbitals or slight distortion can give a site a gradient or an asymmetry that the structure's symmetry forbids. Where it makes a site's atoms differ, the largest is given. An NQR line leaves out the hyperfine field of that order, which would split it.", "The remaining notes are on the crystal's structure and ground state.", "r²SCAN puts the magnetic metals Cr, Fe and Co too low in energy beside many of their compounds, so one that has been made can seem unstable, most of all where that element is among its competing phases.", "r²SCAN can give a metal moments that are too large, or that the real one lacks, and can choose the wrong order."], "caution": "Some of these results are doubtful; see the notes after them.", "structure": {"cell": {"a": 3.788, "c": 3.61}, "sites": [["V", "1a", 0, 0, 0], ["Co", "1c", 0.5, 0.5, 0], ["Ir", "2e", 0, 0.5, 0.5]], "relaxed_in": "r²SCAN", "starting_structure": "a calculated one from the Alexandria database"}, "values": {"sites": {"V": {"Vzz_1e21_V_per_m2": -1.85, "asymmetry": 0.0, "isotope": "51V", "quadrupole_coupling_size_MHz": 2.33, "highest_NQR_line_MHz": 0.499}, "Co": {"Vzz_1e21_V_per_m2": -3.33, "asymmetry": 0.0, "isotope": "59Co", "quadrupole_coupling_size_MHz": 33.8, "highest_NQR_line_MHz": 7.24}, "Ir": {"Vzz_1e21_V_per_m2": 11.8, "asymmetry": 0.18, "Vzz_axis": "along c", "isotope": "191Ir", "quadrupole_coupling_size_MHz": 233, "highest_NQR_line_MHz": 117}}}, "ground_state": {"method": "r²SCAN", "program": "dft", "energy_above_hull_meV_per_atom": 44, "magnetic_order": "antiferromagnetic"}, "notes_on_the_results": {"notes": ["By Löwdin's projections in the DFT code, Ir's d orbitals hold 7.95 electrons, and dxy + dx²−y² − (dxz + dyz)/2 − dz² is −0.06, with z along the axis of Vzz. These counts move charge from anions to cations, so they compare only between sites with like neighbours, and to about 0.03 electron. A positive imbalance makes Vzz more positive, but uneven p orbitals, which aren't counted, often outweigh it.", "The gradient at Ir is less sure than the known error says.", "At V and Co, a coarser mesh of k-points may change the gradient by up to a quarter, or by 0.04 × 10²¹ V/m² where it is small."]}, "run_times": {"this_property": ["r²SCAN single point with electric field gradients (8 atoms, 3,630 k-points, spin-polarised): 1.9 min on 16 vCPUs (Intel Xeon).", "r²SCAN single point with electric field gradients on a coarser k-mesh as a check (8 atoms, 1,764 k-points, spin-polarised): 4.1 min on 4 vCPUs (Intel Xeon).", "r²SCAN single point (8 atoms, 882 k-points, spin-polarised): 54 s on 4 vCPUs (AMD EPYC).", "Together these used 51 vCPU-minutes."]}}